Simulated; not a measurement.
{"series": "GaN with 8 Gd on cation sites, in a cell of 48 formula units, as a film", "what_changes": "the strain", "about": "These values are gathered from the members' own records, and the series may have further members that aren't given here. A pair of members is compared in the methods that have both. The methods disagree on it if two put it in opposite orders, each by more than any stated margin, and it's otherwise too close to tell if one is within that margin. Signs are counted likewise. A percentage is null where the mean size is within the margin. Agreement between methods doesn't show that they're right.", "quantities": [{"quantity": "the wurtzite phase's gap, in eV", "methods_and_checks": ["DFT, from structures that the learned potential PET-MAD proposed. Each semilocal functional has its own relaxations, and any other method is a single point on those of r²SCAN+rVV10. A film is a bulk cell, strained from its own composition's stress-free wurtzite phase. The gap counts a defect's level. The nearest checks against measurements follow. The HSE06 gap, against AlScN, AlBN, AlYN and ZnMgO films: 12% off on 13 values (mark 10%); the changes are 39% off; 7 of 8 go the right way. This missed our marks."], "members": [{"member": "-3%", "r²SCAN+rVV10": 2.25, "r²SCAN": 2.26, "PBEsol": 1.8, "LDA": 1.97, "HSE06": 3.13}, {"member": "-2%", "r²SCAN+rVV10": 2.25, "r²SCAN": 2.26, "PBEsol": 1.8, "LDA": 1.98, "HSE06": 3.13}, {"member": "-1%", "r²SCAN+rVV10": 2.24, "r²SCAN": 2.25, "PBEsol": 1.79, "LDA": 1.97, "HSE06": 3.12}, {"member": "0%", "r²SCAN+rVV10": 2.22, "r²SCAN": 2.22, "PBEsol": 1.77, "LDA": 1.95, "HSE06": 3.09}, {"member": "1%", "r²SCAN+rVV10": 2.14, "r²SCAN": 2.14, "PBEsol": 1.71, "LDA": 1.92, "HSE06": 2.96}, {"member": "2%", "r²SCAN+rVV10": 1.99, "r²SCAN": 1.99, "PBEsol": 1.57, "LDA": 1.77, "HSE06": 2.81}, {"member": "3%", "r²SCAN+rVV10": 1.84, "r²SCAN": 1.84, "PBEsol": 1.43, "LDA": 1.62, "HSE06": 2.65}], "agreement": {"margin": 0.03, "all methods": {"on_each_member's_sign": {"agree": 7, "disagree": 0}, "on_each_pair's_order": {"agree": 14, "disagree": 0, "too_close_to_tell": 7}}, "r²SCAN against r²SCAN+rVV10": {"on_each_member's_sign": {"agree": 7, "disagree": 0}, "on_each_pair's_order": {"agree": 15, "disagree": 0, "too_close_to_tell": 6}, "mean_difference": 0.00429, "mean_absolute_difference_as_percent_of_the_mean_size": 0.2, "mean_absolute_difference_in_changes_between_members_as_percent_of_their_mean_size": 3.2}, "PBEsol against r²SCAN+rVV10": {"on_each_member's_sign": {"agree": 7, "disagree": 0}, "on_each_pair's_order": {"agree": 15, "disagree": 0, "too_close_to_tell": 6}, "mean_difference": -0.437, "mean_absolute_difference_as_percent_of_the_mean_size": 20.5, "mean_absolute_difference_in_changes_between_members_as_percent_of_their_mean_size": 10.8}, "LDA against r²SCAN+rVV10": {"on_each_member's_sign": {"agree": 7, "disagree": 0}, "on_each_pair's_order": {"agree": 14, "disagree": 0, "too_close_to_tell": 7}, "mean_difference": -0.25, "mean_absolute_difference_as_percent_of_the_mean_size": 11.7, "mean_absolute_difference_in_changes_between_members_as_percent_of_their_mean_size": 17.8}, "HSE06 against r²SCAN+rVV10": {"on_each_member's_sign": {"agree": 7, "disagree": 0}, "on_each_pair's_order": {"agree": 15, "disagree": 0, "too_close_to_tell": 6}, "mean_difference": 0.851, "mean_absolute_difference_as_percent_of_the_mean_size": 39.9, "mean_absolute_difference_in_changes_between_members_as_percent_of_their_mean_size": 21.1}}}, {"quantity": "the barrier to uniform reversal by the layered hexagonal structure, in meV per formula unit", "methods_and_checks": ["DFT, from structures that the learned potential PET-MAD proposed. Each semilocal functional has its own relaxations, and any other method is a single point on those of r²SCAN+rVV10. A film is a bulk cell, strained from its own composition's stress-free wurtzite phase. A barrier is its top over the starting state, so it leaves out the larger climb from any lower structure on the way. Barriers have no measured values. The nearest checks against measurements follow, for r²SCAN+rVV10. The steepest slope of a uniform reversal's energy against its polarisation, in stress-free cells, against alloy films' coercive fields: 4.0 times as large on 9 values (mark 50%). This missed our marks. In clamped AlScN it's 6 times. Films switch by nuclei and moving walls. That slope's relative changes, against those of coercive fields: the changes are 39% off; 12 of 14 go the right way. This met our marks."], "members": [{"member": "-3%", "r²SCAN+rVV10": 547.7, "r²SCAN": 522.4, "PBEsol": 516.0, "LDA": 548.4, "HSE06": 521.7}, {"member": "-2%", "r²SCAN+rVV10": 537.2, "r²SCAN": 508.1, "PBEsol": 503.1, "LDA": 533.0, "HSE06": 522.9}, {"member": "-1%", "r²SCAN+rVV10": 501.8, "r²SCAN": 487.3, "PBEsol": 473.2, "LDA": 499.6, "HSE06": 496.4}, {"member": "0%", "r²SCAN+rVV10": 459.3, "r²SCAN": 450.1, "PBEsol": 432.4, "LDA": 455.4, "HSE06": 458.5}, {"member": "1%", "r²SCAN+rVV10": 417.0, "r²SCAN": 412.6, "PBEsol": 390.7, "LDA": 410.2, "HSE06": 420.2}, {"member": "2%", "r²SCAN+rVV10": 376.3, "r²SCAN": 375.8, "PBEsol": 350.7, "LDA": 367.0, "HSE06": 382.9}, {"member": "3%", "r²SCAN+rVV10": 337.5, "r²SCAN": 340.2, "PBEsol": 312.7, "LDA": 326.2, "HSE06": 347.0}], "agreement": {"margin": 2.0, "all methods": {"on_each_member's_sign": {"agree": 7, "disagree": 0}, "on_each_pair's_order": {"agree": 20, "disagree": 0, "too_close_to_tell": 1}}, "r²SCAN against r²SCAN+rVV10": {"on_each_member's_sign": {"agree": 7, "disagree": 0}, "on_each_pair's_order": {"agree": 21, "disagree": 0}, "mean_difference": -11.5, "mean_absolute_difference_as_percent_of_the_mean_size": 2.7, "mean_absolute_difference_in_changes_between_members_as_percent_of_their_mean_size": 15.0}, "PBEsol against r²SCAN+rVV10": {"on_each_member's_sign": {"agree": 7, "disagree": 0}, "on_each_pair's_order": {"agree": 21, "disagree": 0}, "mean_difference": -28.3, "mean_absolute_difference_as_percent_of_the_mean_size": 6.2, "mean_absolute_difference_in_changes_between_members_as_percent_of_their_mean_size": 4.1}, "LDA against r²SCAN+rVV10": {"on_each_member's_sign": {"agree": 7, "disagree": 0}, "on_each_pair's_order": {"agree": 21, "disagree": 0}, "mean_difference": -5.29, "mean_absolute_difference_as_percent_of_the_mean_size": 1.2, "mean_absolute_difference_in_changes_between_members_as_percent_of_their_mean_size": 5.1}, "HSE06 against r²SCAN+rVV10": {"on_each_member's_sign": {"agree": 7, "disagree": 0}, "on_each_pair's_order": {"agree": 20, "disagree": 0, "too_close_to_tell": 1}, "mean_difference": -3.89, "mean_absolute_difference_as_percent_of_the_mean_size": 2.1, "mean_absolute_difference_in_changes_between_members_as_percent_of_their_mean_size": 15.1}}}, {"quantity": "the barrier on the lowest free path found, in meV per formula unit", "methods_and_checks": ["DFT, from structures that the learned potential PET-MAD proposed. Each semilocal functional has its own relaxations, and any other method is a single point on those of r²SCAN+rVV10. A film is a bulk cell, strained from its own composition's stress-free wurtzite phase. A barrier is its top over the starting state, so it leaves out the larger climb from any lower structure on the way. On a free path the rows of atoms needn't reverse in step, so its barrier depends on the cell's size. The main method is r²SCAN+rVV10. The other methods have only the saddle that is highest in the main one. Barriers have no measured values. The nearest checks against measurements follow, for r²SCAN+rVV10. The steepest slope of a uniform reversal's energy against its polarisation, in stress-free cells, against alloy films' coercive fields: 4.0 times as large on 9 values (mark 50%). This missed our marks. In clamped AlScN it's 6 times. Films switch by nuclei and moving walls. That slope's relative changes, against those of coercive fields: the changes are 39% off; 12 of 14 go the right way. This met our marks."], "members": [{"member": "-3%", "r²SCAN+rVV10": 99.3, "r²SCAN": 93.2, "PBEsol": 93.2, "LDA": 100.1, "HSE06": 90.1}, {"member": "-2%", "r²SCAN+rVV10": 96.9, "r²SCAN": 91.0, "PBEsol": 90.9, "LDA": 97.4, "HSE06": 88.4}, {"member": "-1%", "r²SCAN+rVV10": 97.4, "r²SCAN": 91.9, "PBEsol": 92.0, "LDA": 98.1, "HSE06": 90.3}, {"member": "0%", "r²SCAN+rVV10": 93.7, "r²SCAN": 87.9, "PBEsol": 88.1, "LDA": 94.6, "HSE06": 85.2}, {"member": "1%", "r²SCAN+rVV10": 86.2, "r²SCAN": 81.5, "PBEsol": 81.5, "LDA": 86.9, "HSE06": 80.2}, {"member": "2%", "r²SCAN+rVV10": 80.8, "r²SCAN": 76.7, "PBEsol": 76.4, "LDA": 81.3, "HSE06": 75.7}, {"member": "3%", "r²SCAN+rVV10": 75.6, "r²SCAN": 71.9, "PBEsol": 71.3, "LDA": 75.8, "HSE06": 71.1}], "agreement": {"margin": 2.0, "all methods": {"on_each_member's_sign": {"agree": 7, "disagree": 0}, "on_each_pair's_order": {"agree": 18, "disagree": 0, "too_close_to_tell": 3}}, "r²SCAN against r²SCAN+rVV10": {"on_each_member's_sign": {"agree": 7, "disagree": 0}, "on_each_pair's_order": {"agree": 19, "disagree": 0, "too_close_to_tell": 2}, "mean_difference": -5.11, "mean_absolute_difference_as_percent_of_the_mean_size": 5.7, "mean_absolute_difference_in_changes_between_members_as_percent_of_their_mean_size": 10.3}, "PBEsol against r²SCAN+rVV10": {"on_each_member's_sign": {"agree": 7, "disagree": 0}, "on_each_pair's_order": {"agree": 19, "disagree": 0, "too_close_to_tell": 2}, "mean_difference": -5.21, "mean_absolute_difference_as_percent_of_the_mean_size": 5.8, "mean_absolute_difference_in_changes_between_members_as_percent_of_their_mean_size": 8.3}, "LDA against r²SCAN+rVV10": {"on_each_member's_sign": {"agree": 7, "disagree": 0}, "on_each_pair's_order": {"agree": 19, "disagree": 0, "too_close_to_tell": 2}, "mean_difference": 0.614, "mean_absolute_difference_as_percent_of_the_mean_size": 0.7, "mean_absolute_difference_in_changes_between_members_as_percent_of_their_mean_size": 2.5}, "HSE06 against r²SCAN+rVV10": {"on_each_member's_sign": {"agree": 7, "disagree": 0}, "on_each_pair's_order": {"agree": 18, "disagree": 0, "too_close_to_tell": 3}, "mean_difference": -6.99, "mean_absolute_difference_as_percent_of_the_mean_size": 7.8, "mean_absolute_difference_in_changes_between_members_as_percent_of_their_mean_size": 20.3}}}, {"quantity": "the polarisation that reverses by the layered hexagonal structure, in μC/cm²", "methods_and_checks": ["DFT, from structures that the learned potential PET-MAD proposed. Each semilocal functional has its own relaxations, and any other method is a single point on those of r²SCAN+rVV10. A film is a bulk cell, strained from its own composition's stress-free wurtzite phase. The nearest checks against measurements follow, for r²SCAN+rVV10. The polarisation, against the remanent one of AlScN, AlBN, AlYN, AlGdN, GaScN and ZnMgO films: 7% off on 15 values (mark 10%); the changes are 37% off; 6 of 6 go the right way. This met our marks."], "members": [{"member": "-3%", "r²SCAN+rVV10": 134.7, "r²SCAN": 133.7, "PBEsol": 134.3, "LDA": 137.2}, {"member": "-2%", "r²SCAN+rVV10": 130.0, "r²SCAN": 129.2, "PBEsol": 129.7, "LDA": 132.5}, {"member": "-1%", "r²SCAN+rVV10": 125.4, "r²SCAN": 124.8, "PBEsol": 125.2, "LDA": 127.7}, {"member": "0%", "r²SCAN+rVV10": 120.9, "r²SCAN": 120.3, "PBEsol": 120.6, "LDA": 123.0}, {"member": "1%", "r²SCAN+rVV10": 116.4, "r²SCAN": 116.0, "PBEsol": 116.2, "LDA": 118.3}, {"member": "2%", "r²SCAN+rVV10": 112.1, "r²SCAN": 111.9, "PBEsol": 111.9, "LDA": 113.8}, {"member": "3%", "r²SCAN+rVV10": 108.0, "r²SCAN": 108.0, "PBEsol": 107.7, "LDA": 109.4}], "agreement": {"margin": 0.3, "all methods": {"on_each_member's_sign": {"agree": 7, "disagree": 0}, "on_each_pair's_order": {"agree": 21, "disagree": 0}}, "r²SCAN against r²SCAN+rVV10": {"on_each_member's_sign": {"agree": 7, "disagree": 0}, "on_each_pair's_order": {"agree": 21, "disagree": 0}, "mean_difference": -0.514, "mean_absolute_difference_as_percent_of_the_mean_size": 0.4, "mean_absolute_difference_in_changes_between_members_as_percent_of_their_mean_size": 3.5}, "PBEsol against r²SCAN+rVV10": {"on_each_member's_sign": {"agree": 7, "disagree": 0}, "on_each_pair's_order": {"agree": 21, "disagree": 0}, "mean_difference": -0.271, "mean_absolute_difference_as_percent_of_the_mean_size": 0.2, "mean_absolute_difference_in_changes_between_members_as_percent_of_their_mean_size": 0.7}, "LDA against r²SCAN+rVV10": {"on_each_member's_sign": {"agree": 7, "disagree": 0}, "on_each_pair's_order": {"agree": 21, "disagree": 0}, "mean_difference": 2.06, "mean_absolute_difference_as_percent_of_the_mean_size": 1.7, "mean_absolute_difference_in_changes_between_members_as_percent_of_their_mean_size": 4.2}}}]}